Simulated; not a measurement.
{"material": "TaMoN on Ga₂AsSb(001)", "family": "metallic compounds on III–V and II–VI semiconductors", "design": {"semiconductor": "Ga2AsSb", "face": "(001)", "contact": "TaMoN"}, "name": "TaMoN on Ga₂AsSb(001)", "semiconductor": "Ga2AsSb", "semiconductor_face": "(001)", "contact": "TaMoN", "contact_structure": "relaxed from COD 1525430", "contact_space_group": "P4/nmm", "spin": "none, so any magnetic order is left out", "terminating_element": null, "segregated_element": null, "method": "Periodic cells of alternating semiconductor and contact, each with two interfaces and its own orientation of the contact, which takes the strain. The learned potential PET-MAD chose each cell's endings and arrangement. Our DFT code then relaxed all but the semiconductor's middle in r²SCAN (PAW, 480 eV). A barrier joins r²SCAN's Fermi level to the bulk's HSE06 band edges through the electrostatic potential in that middle, with spin–orbit coupling in the valence edge. It and the interface energy are means of the cell's two interfaces. The interface energy is against the bulk semiconductor and the strained contact, whose strain energy is the learned potential's, at the chemical potentials given, and against the pure element for any added atoms. A relaxation has settled once its forces are under 0.12 eV/Å and the next step promises under 0.03 eV, or once they are under 0.35 eV/Å and two steps have gained under 0.03 eV.", "check_against_measurements": {"summary": "This method failed its comparison with measurements on such contacts. Against 47 published barriers of cleanly laid contacts on III–V crystals, nearly all pure metals and two on an antimony-covered face, it was 0.30 eV off (root mean square), and 0.19 eV too low on average. The difference between two contacts on one crystal was 0.22 eV off, which is worse than the 0.17 eV of predicting none, though the difference between two semiconductors under one metal did beat that. These compounds, the ordered alloys and interface energies are unchecked. So these values are this method's, and aren't known to be a real contact's.", "properties": {}}, "notes": ["with one cell, the barrier is that of the arrangement found, and another search could give a different one", "arsenic's chemical potential is against its layers as r²SCAN relaxed them, which lie much further apart than in grey arsenic", "every interface is clean and at 0 K; the search lets the outer 3 to 4 Å of each crystal mix, which for a reactive metal can take up most or all of the contact, as that may be only 11 Å thick", "the search is short and can miss the lowest arrangement, and the barriers have no image lowering or band bending", "the k-mesh is shifted to leave out the zone's centre, so states at a band's very edge aren't sampled; a negative barrier means that the Fermi level lies in the band, and its size is rough", "VASP supplied the band edges' small steps from the k-mesh to the true extrema, and the spin–orbit shift", "Ga₂AsSb is an ordered crystal, which stands for the alloy with equal parts", "a parent compound's calculated gap is 0.2 to 0.4 eV too narrow, so this crystal's is probably narrower than the real alloy's"], "caution": "Some of these results are doubtful; see the notes after them.", "electron_barrier_eV": 0.08, "hole_barrier_eV": 0.34, "hse06_band_gap_eV": 0.41, "interface_energy_J_per_m2": 0.76, "values_are": "means over the cells", "cells_without_a_result": 0, "barrier_standard_error_eV": 0.14, "barrier_standard_error_is": "from the 0.14 eV by which such a contact's cells usually scatter", "chemical_potentials_against_the_elements_eV": {"Ga": -0.2, "As": -0.41, "Sb": -0.41, "Ta": -0.89, "Mo": -0.89, "N": -0.89}, "cells": [{"contact_face": "(001)", "contact_strains_percent": [1.1, 1.1], "area_angstrom2": 87.2, "formula": "As26Ga42Mo36N54Sb20Ta53", "electron_barrier_eV": 0.08, "hole_barrier_eV": 0.34, "interface_energy_J_per_m2": 0.76, "k_mesh": [4, 4, 1], "largest_force_eV_per_angstrom": 0.109, "relaxation_settled": true, "thickest_mixed_layer_angstrom": 0.0, "contact_atoms": 143, "contact_atoms_over_3.6_angstrom_from_the_semiconductors": 109, "structure_from_the_learned_potential": {"lattice_angstrom": [[4.176, 8.351, 0.0], [-8.351, 4.176, 0.0], [-2.354, 2.476, 46.506]], "species": ["Ta", "Ta", "Ta", "Ta", "Ta", "Ta", "Ta", "Ta", "Ta", "N", "N", "N", "N", "N", "N", "N", "N", "N", "N", "N", "N", "N", "N", "N", "N", "N", "N", "Ta", "Ta", "Ta", "Ta", "Ta", "Ta", "Ta", "Ta", "As", "As", "As", "Ga", "As", "As", "Ga", "Ga", "Ga", "Ga", "Ga", "Ga", "Sb", "Sb", "Sb", "Sb", "Sb", "Ga", "Ga", "Ga", "Ga", "Ga", "As", "As", "As", "As", "As", "Ga", "Ga", "Ga", "Ga", "Ga", "Sb", "Sb", "Sb", "Sb", "Sb", "Ga", "Ga", "Ga", "Ga", "Ga", "As", "As", "As", "As", "As", "Ga", "Ga", "Ga", "Ga", "Ga", "Sb", "Sb", "Sb", "Sb", "Sb", "Ga", "Ga", "Ga", "Ga", "Ga", "As", "As", "As", "As", "As", "Ga", "Ga", "Ga", "Ga", "Ga", "Sb", "Sb", "Sb", "Sb", "Sb", "Ga", "Ga", "Ga", "Ga", "Ga", "As", "As", "As", "As", "As", "As", "Ta", "Ta", "Ta", "Ta", "Ta", "Ta", "Ta", "Ta", "Ta", "N", "N", "N", "N", "N", "N", "N", "N", "N", "N", "N", "N", "N", "N", "N", "N", "N", "N", "Ta", "Ta", "Ta", "Ta", "Ta", "Ta", "Ta", "Ta", "Ta", "Mo", "Mo", "Mo", "Mo", "Mo", "Mo", "Mo", "Mo", "Mo", "Mo", "Mo", "Mo", "Mo", "Mo", "Mo", "Mo", "Mo", "Mo", "Ta", "Ta", "Ta", "Ta", "Ta", "Ta", "Ta", "Ta", "Ta", "N", "N", "N", "N", "N", "N", "N", "N", "N", "N", "N", "N", "N", "N", "N", "N", "N", "N", "Ta", "Ta", "Ta", "Ta", "Ta", "Ta", "Ta", "Ta", "Ta", "Mo", "Mo", "Mo", "Mo", "Mo", "Mo", "Mo", "Mo", "Mo", "Mo", "Mo", "Mo", "Mo", "Mo", "Mo", "Mo", "Mo", "Mo"], "cartesian_positions_angstrom": [[-6.003, 3.731, -16.774], [-3.255, 9.413, -16.673], [-0.406, 0.983, -16.662], [-1.785, 5.191, -16.697], [-4.572, 6.53, -16.671], [-3.261, 2.364, -16.693], [2.33, 6.562, -16.66], [-0.415, 7.9, -16.68], [0.956, 3.825, -16.662], [0.278, 5.853, -16.473], [-6.661, 5.852, -16.439], [1.679, 8.646, -16.375], [-2.525, 7.296, -16.405], [-1.156, 3.087, -16.381], [-5.321, 8.63, -16.336], [-3.936, 11.467, -16.358], [-1.148, 9.998, -16.369], [-3.9, 4.446, -16.338], [-0.464, 7.996, -14.505], [-3.308, 9.418, -14.461], [-6.007, 3.7, -14.639], [-1.878, 5.146, -14.482], [-3.228, 2.305, -14.492], [2.47, 6.676, -14.415], [-4.534, 6.522, -14.401], [-0.372, 1.102, -14.403], [0.974, 3.638, -14.443], [-2.493, 7.02, -14.36], [1.444, 8.591, -14.279], [-6.594, 5.825, -14.358], [-0.989, 3.202, -14.359], [-3.786, 11.58, -13.894], [-5.352, 8.98, -14.22], [-1.166, 10.069, -14.099], [-3.989, 4.36, -14.099], [-2.332, 7.869, -11.854], [-2.182, 3.901, -11.867], [-6.417, 4.767, -11.967], [-3.705, 9.971, -11.676], [-6.022, 8.674, -11.734], [2.174, 8.357, -11.688], [-0.219, 8.932, -11.689], [-2.112, 5.92, -10.405], [-0.528, 11.436, -11.723], [-1.99, 2.037, -10.247], [2.093, 6.372, -10.185], [-6.218, 6.631, -10.41], [-0.127, 10.417, -9.028], [-3.955, 10.474, -8.939], [0.111, 2.163, -8.788], [-4.172, 6.225, -8.838], [-0.071, 6.236, -8.8], [-4.211, 4.124, -7.297], [-4.152, 8.392, -7.328], [0.04, -0.004, -7.302], [0.004, 4.2, -7.2], [-0.041, 8.377, -7.291], [-6.264, 4.176, -5.906], [2.088, 4.176, -5.906], [2.088, 8.351, -5.906], [-2.088, 4.176, -5.906], [-2.088, 8.351, -5.906], [-2.088, 10.439, -4.532], [-6.264, 6.264, -4.532], [2.088, 6.264, -4.532], [-2.088, 2.088, -4.532], [-2.088, 6.264, -4.532], [-4.176, 2.088, -2.952], [-4.176, 6.264, -2.952], [-4.176, 10.439, -2.952], [0.0, 2.088, -2.952], [0.0, 6.264, -2.952], [-4.176, 4.176, -1.374], [-4.176, 8.351, -1.374], [0.0, 0.0, -1.374], [0.0, 4.176, -1.374], [0.0, 8.351, -1.374], [-6.264, 4.176, -0.0], [2.088, 4.176, -0.0], [2.088, 8.351, -0.0], [-2.088, 4.176, -0.0], [-2.088, 8.351, -0.0], [-2.088, 10.439, 1.374], [-6.264, 6.264, 1.374], [2.088, 6.264, 1.374], [-2.088, 2.088, 1.374], [-2.088, 6.264, 1.374], [-4.176, 2.088, 2.953], [-4.176, 6.264, 2.953], [-4.176, 10.439, 2.953], [0.0, 2.088, 2.953], [0.0, 6.264, 2.953], [-4.176, 4.176, 4.532], [-4.176, 8.351, 4.532], [0.0, 0.0, 4.532], [0.0, 4.176, 4.532], [0.0, 8.351, 4.532], [-6.264, 4.176, 5.905], [2.088, 4.176, 5.905], [2.088, 8.351, 5.905], [-2.088, 4.176, 5.905], [-2.088, 8.351, 5.905], [-2.03, 10.409, 7.305], [-6.265, 6.27, 7.284], [2.087, 6.264, 7.236], [-2.088, 2.082, 7.284], [-2.15, 6.295, 7.302], [-4.174, 10.509, 8.8], [-0.008, 6.185, 8.795], [-0.001, 2.082, 8.878], [-4.249, 6.267, 8.958], [-4.105, 2.078, 8.961], [-4.689, 8.479, 10.328], [0.507, 8.215, 10.326], [-0.254, 4.149, 10.46], [-8.1, 4.195, 10.464], [-4.176, 4.174, 10.591], [1.686, 4.464, 11.828], [2.485, 8.038, 11.827], [-6.191, 4.0, 11.993], [-2.164, 4.336, 11.997], [-0.957, 7.938, 12.222], [-3.23, 8.731, 12.226], [-1.421, 6.198, 14.196], [-2.763, 10.475, 14.202], [1.432, 4.823, 14.302], [2.741, 7.67, 14.299], [-5.641, 4.824, 14.42], [-2.716, 3.488, 14.419], [-0.018, 9.033, 14.46], [-4.153, 7.634, 14.463], [-0.001, 2.07, 14.541], [-4.802, 2.736, 14.543], [-3.55, 5.579, 14.547], [-6.234, 6.892, 14.615], [-2.119, 1.422, 14.616], [0.721, 6.883, 14.602], [-4.899, 9.784, 14.602], [-0.629, 4.166, 14.614], [-7.725, 4.149, 14.617], [-2.089, 8.331, 14.775], [-2.77, 10.437, 16.477], [-1.409, 6.227, 16.479], [-0.0, 2.068, 16.532], [1.424, 4.819, 16.532], [2.748, 7.67, 16.534], [-5.582, 4.808, 16.541], [-2.772, 3.505, 16.54], [0.008, 8.99, 16.554], [-4.188, 7.674, 16.557], [0.694, 6.891, 16.826], [-4.863, 2.744, 16.828], [-4.874, 9.777, 16.827], [-3.49, 5.572, 16.83], [-0.672, 4.201, 16.858], [-7.682, 4.115, 16.859], [-6.234, 6.928, 16.87], [-2.12, 1.388, 16.872], [-2.09, 8.333, 16.898], [1.392, 4.857, 18.708], [-4.179, 7.644, 18.709], [-1.396, 6.241, 18.7], [-0.006, 2.07, 18.695], [-5.574, 4.844, 18.7], [-2.79, 3.471, 18.699], [2.772, 7.633, 18.71], [-2.791, 10.424, 18.698], [-0.008, 9.022, 18.709], [-4.879, 9.726, 20.201], [-2.094, 8.332, 20.201], [0.69, 6.937, 20.202], [-6.27, 6.938, 20.2], [-3.486, 5.544, 20.2], [-0.702, 4.157, 20.198], [-7.662, 4.155, 20.198], [-4.878, 2.768, 20.2], [-2.094, 1.374, 20.2], [1.39, 4.855, 22.029], [-4.177, 7.641, 22.029], [-1.394, 6.248, 22.027], [-0.001, 2.073, 22.027], [-5.57, 4.857, 22.028], [-2.783, 3.465, 22.029], [2.783, 7.643, 22.029], [-2.784, 10.425, 22.027], [-0.001, 9.033, 22.029], [-4.875, 9.728, 22.37], [-2.09, 8.335, 22.37], [0.694, 6.942, 22.371], [-6.265, 6.943, 22.37], [-3.483, 5.552, 22.369], [-0.698, 4.16, 22.369], [-7.658, 4.16, 22.369], [-4.872, 2.768, 22.369], [-2.09, 1.377, 22.371], [1.389, 4.854, 24.291], [-4.178, 7.641, 24.286], [-1.396, 6.247, 24.289], [-0.003, 2.073, 24.284], [-5.572, 4.856, 24.289], [-2.785, 3.465, 24.29], [2.781, 7.641, 24.29], [-2.786, 10.422, 24.285], [-0.004, 9.032, 24.287], [-4.877, 9.73, 24.622], [-2.091, 8.337, 24.617], [0.694, 6.944, 24.624], [-6.266, 6.945, 24.626], [-3.484, 5.553, 24.624], [-0.698, 4.161, 24.624], [-7.659, 4.163, 24.623], [-4.874, 2.772, 24.622], [-2.09, 1.379, 24.625], [1.388, 4.86, 26.464], [-4.186, 7.637, 26.454], [-1.392, 6.246, 26.458], [-0.004, 2.072, 26.454], [-5.57, 4.854, 26.462], [-2.792, 3.468, 26.463], [2.773, 7.638, 26.464], [-2.79, 10.427, 26.452], [-0.001, 9.034, 26.454], [-4.877, 9.734, 27.96], [-2.087, 8.337, 27.888], [0.689, 6.951, 27.98], [-6.268, 6.938, 27.957], [-3.487, 5.555, 27.975], [-0.701, 4.159, 27.95], [-7.666, 4.155, 27.943], [-4.875, 2.766, 27.966], [-2.101, 1.378, 27.946]]}, "structure_relaxed_in_r2scan": {"lattice_angstrom": [[4.176, 8.351, 0.0], [-8.351, 4.176, 0.0], [-2.535, 2.382, 46.461]], "species": ["Ta", "Ta", "Ta", "Ta", "Ta", "Ta", "Ta", "Ta", "Ta", "N", "N", "N", "N", "N", "N", "N", "N", "N", "N", "N", "N", "N", "N", "N", "N", "N", "N", "Ta", "Ta", "Ta", "Ta", "Ta", "Ta", "Ta", "Ta", "As", "As", "As", "Ga", "As", "As", "Ga", "Ga", "Ga", "Ga", "Ga", "Ga", "Sb", "Sb", "Sb", "Sb", "Sb", "Ga", "Ga", "Ga", "Ga", "Ga", "As", "As", "As", "As", "As", "Ga", "Ga", "Ga", "Ga", "Ga", "Sb", "Sb", "Sb", "Sb", "Sb", "Ga", "Ga", "Ga", "Ga", "Ga", "As", "As", "As", "As", "As", "Ga", "Ga", "Ga", "Ga", "Ga", "Sb", "Sb", "Sb", "Sb", "Sb", "Ga", "Ga", "Ga", "Ga", "Ga", "As", "As", "As", "As", "As", "Ga", "Ga", "Ga", "Ga", "Ga", "Sb", "Sb", "Sb", "Sb", "Sb", "Ga", "Ga", "Ga", "Ga", "Ga", "As", "As", "As", "As", "As", "As", "Ta", "Ta", "Ta", "Ta", "Ta", "Ta", "Ta", "Ta", "Ta", "N", "N", "N", "N", "N", "N", "N", "N", "N", "N", "N", "N", "N", "N", "N", "N", "N", "N", "Ta", "Ta", "Ta", "Ta", "Ta", "Ta", "Ta", "Ta", "Ta", "Mo", "Mo", "Mo", "Mo", "Mo", "Mo", "Mo", "Mo", "Mo", "Mo", "Mo", "Mo", "Mo", "Mo", "Mo", "Mo", "Mo", "Mo", "Ta", "Ta", "Ta", "Ta", "Ta", "Ta", "Ta", "Ta", "Ta", "N", "N", "N", "N", "N", "N", "N", "N", "N", "N", "N", "N", "N", "N", "N", "N", "N", "N", "Ta", "Ta", "Ta", "Ta", "Ta", "Ta", "Ta", "Ta", "Ta", "Mo", "Mo", "Mo", "Mo", "Mo", "Mo", "Mo", "Mo", "Mo", "Mo", "Mo", "Mo", "Mo", "Mo", "Mo", "Mo", "Mo", "Mo"], "cartesian_positions_angstrom": [[-5.829, 3.847, -16.741], [-3.043, 9.524, -16.662], [-0.2, 1.002, -16.647], [-1.627, 5.284, -16.617], [-4.412, 6.596, -16.646], [-3.077, 2.56, -16.685], [2.535, 6.636, -16.6], [-0.22, 7.953, -16.579], [1.08, 3.965, -16.603], [0.449, 5.965, -16.413], [-6.523, 5.996, -16.475], [1.828, 8.79, -16.442], [-2.357, 7.398, -16.421], [-0.94, 3.127, -16.414], [-5.123, 8.705, -16.363], [-3.724, 11.52, -16.384], [-0.938, 10.106, -16.437], [-3.753, 4.574, -16.319], [-0.277, 8.166, -14.43], [-3.047, 9.489, -14.45], [-5.866, 3.84, -14.618], [-1.788, 5.28, -14.407], [-2.997, 2.493, -14.485], [2.706, 6.685, -14.369], [-4.45, 6.629, -14.405], [-0.202, 1.022, -14.435], [1.096, 3.699, -14.442], [-2.382, 7.21, -14.32], [2.017, 8.6, -14.384], [-6.5, 5.89, -14.388], [-1.02, 3.448, -14.338], [-3.571, 11.487, -13.771], [-5.18, 8.902, -14.249], [-0.923, 10.239, -14.272], [-3.879, 4.472, -13.934], [-2.269, 7.719, -11.764], [-2.12, 3.88, -11.837], [-6.205, 4.837, -11.992], [-3.545, 9.858, -11.565], [-5.824, 8.636, -11.706], [2.276, 8.324, -11.692], [-0.103, 8.526, -12.309], [-2.12, 5.811, -10.322], [-0.55, 11.194, -11.762], [-2.062, 1.988, -10.27], [2.094, 6.342, -10.235], [-6.175, 6.621, -10.368], [-0.195, 10.457, -9.036], [-3.988, 10.475, -8.909], [0.076, 2.151, -8.822], [-4.168, 6.22, -8.763], [-0.047, 6.217, -8.799], [-4.202, 4.097, -7.289], [-4.152, 8.4, -7.303], [0.041, 0.014, -7.294], [0.006, 4.176, -7.208], [-0.051, 8.38, -7.328], [-6.264, 4.176, -5.906], [2.088, 4.176, -5.906], [2.088, 8.351, -5.906], [-2.088, 4.176, -5.906], [-2.088, 8.351, -5.906], [-2.088, 10.439, -4.532], [-6.264, 6.264, -4.532], [2.088, 6.264, -4.532], [-2.088, 2.088, -4.532], [-2.088, 6.264, -4.532], [-4.176, 2.088, -2.952], [-4.176, 6.264, -2.952], [-4.176, 10.439, -2.952], [0.0, 2.088, -2.952], [0.0, 6.264, -2.952], [-4.176, 4.176, -1.374], [-4.176, 8.351, -1.374], [0.0, 0.0, -1.374], [0.0, 4.176, -1.374], [0.0, 8.351, -1.374], [-6.264, 4.176, -0.0], [2.088, 4.176, -0.0], [2.088, 8.351, -0.0], [-2.088, 4.176, -0.0], [-2.088, 8.351, -0.0], [-2.088, 10.439, 1.374], [-6.264, 6.264, 1.374], [2.088, 6.264, 1.374], [-2.088, 2.088, 1.374], [-2.088, 6.264, 1.374], [-4.176, 2.088, 2.953], [-4.176, 6.264, 2.953], [-4.176, 10.439, 2.953], [0.0, 2.088, 2.953], [0.0, 6.264, 2.953], [-4.176, 4.176, 4.532], [-4.176, 8.351, 4.532], [0.0, 0.0, 4.532], [0.0, 4.176, 4.532], [0.0, 8.351, 4.532], [-6.264, 4.176, 5.905], [2.088, 4.176, 5.905], [2.088, 8.351, 5.905], [-2.088, 4.176, 5.905], [-2.088, 8.351, 5.905], [-2.033, 10.404, 7.297], [-6.266, 6.27, 7.289], [2.087, 6.264, 7.236], [-2.087, 2.082, 7.289], [-2.141, 6.299, 7.295], [-4.169, 10.491, 8.789], [-0.008, 6.21, 8.79], [-0.001, 2.088, 8.888], [-4.236, 6.261, 8.941], [-4.114, 2.094, 8.946], [-4.692, 8.454, 10.335], [0.513, 8.248, 10.335], [-0.271, 4.176, 10.455], [-8.088, 4.174, 10.452], [-4.173, 4.182, 10.588], [1.672, 4.512, 11.797], [2.5, 7.997, 11.796], [-6.18, 4.069, 11.964], [-2.173, 4.302, 11.974], [-0.964, 7.943, 12.209], [-3.217, 8.754, 12.212], [-1.418, 6.213, 14.178], [-2.772, 10.47, 14.193], [1.383, 4.816, 14.259], [2.784, 7.687, 14.258], [-5.641, 4.814, 14.399], [-2.72, 3.513, 14.407], [-0.11, 9.045, 14.48], [-4.076, 7.635, 14.475], [-0.004, 2.079, 14.558], [-4.814, 2.752, 14.523], [-3.548, 5.576, 14.521], [-6.219, 6.905, 14.564], [-2.142, 1.423, 14.563], [0.732, 6.914, 14.556], [-4.919, 9.768, 14.559], [-0.645, 4.189, 14.567], [-7.717, 4.144, 14.566], [-2.092, 8.339, 14.761], [-2.785, 10.402, 16.445], [-1.402, 6.278, 16.445], [-0.006, 2.079, 16.53], [1.412, 4.826, 16.502], [2.756, 7.678, 16.5], [-5.577, 4.86, 16.533], [-2.783, 3.467, 16.535], [0.0, 9.02, 16.573], [-4.186, 7.663, 16.57], [0.71, 6.894, 16.772], [-4.892, 2.781, 16.783], [-4.897, 9.788, 16.776], [-3.47, 5.55, 16.78], [-0.689, 4.247, 16.802], [-7.672, 4.087, 16.803], [-6.225, 6.946, 16.797], [-2.134, 1.379, 16.798], [-2.092, 8.338, 16.892], [1.388, 4.853, 18.663], [-4.179, 7.65, 18.672], [-1.396, 6.254, 18.654], [-0.005, 2.077, 18.628], [-5.579, 4.861, 18.659], [-2.782, 3.469, 18.657], [2.777, 7.652, 18.662], [-2.79, 10.426, 18.652], [-0.006, 9.032, 18.673], [-4.873, 9.736, 20.185], [-2.094, 8.341, 20.202], [0.688, 6.944, 20.184], [-6.276, 6.948, 20.185], [-3.481, 5.556, 20.181], [-0.703, 4.162, 20.186], [-7.661, 4.166, 20.184], [-4.88, 2.773, 20.18], [-2.084, 1.383, 20.186], [1.4, 4.874, 22.028], [-4.197, 7.633, 22.019], [-1.392, 6.252, 22.015], [0.002, 2.074, 22.004], [-5.557, 4.863, 22.032], [-2.809, 3.47, 22.024], [2.762, 7.635, 22.027], [-2.786, 10.436, 22.01], [0.011, 9.037, 22.023], [-4.861, 9.73, 22.347], [-2.096, 8.342, 22.351], [0.68, 6.948, 22.35], [-6.28, 6.95, 22.346], [-3.471, 5.565, 22.346], [-0.701, 4.159, 22.34], [-7.664, 4.166, 22.341], [-4.884, 2.762, 22.344], [-2.08, 1.388, 22.344], [1.396, 4.87, 24.262], [-4.196, 7.634, 24.267], [-1.39, 6.249, 24.264], [0.001, 2.074, 24.254], [-5.56, 4.861, 24.261], [-2.806, 3.471, 24.258], [2.767, 7.636, 24.264], [-2.788, 10.441, 24.259], [0.01, 9.038, 24.266], [-4.852, 9.728, 24.58], [-2.1, 8.345, 24.563], [0.677, 6.946, 24.591], [-6.285, 6.946, 24.582], [-3.464, 5.57, 24.586], [-0.7, 4.148, 24.566], [-7.668, 4.173, 24.571], [-4.89, 2.758, 24.584], [-2.073, 1.395, 24.574], [1.393, 4.87, 26.423], [-4.185, 7.644, 26.435], [-1.395, 6.254, 26.434], [0.0, 2.077, 26.428], [-5.565, 4.863, 26.418], [-2.797, 3.468, 26.419], [2.771, 7.64, 26.427], [-2.791, 10.432, 26.431], [-0.003, 9.035, 26.428], [-4.887, 9.742, 27.94], [-2.091, 8.349, 27.878], [0.693, 6.943, 27.95], [-6.261, 6.958, 27.918], [-3.492, 5.548, 27.931], [-0.702, 4.178, 27.896], [-7.646, 4.149, 27.89], [-4.87, 2.779, 27.938], [-2.106, 1.373, 27.893]]}}], "notes_on_the_results": {"notes": ["in cell 1 the two interfaces together are rich in the semiconductor's anions, as the search could choose among a face's endings and add atoms; a real contact with fewer to draw on could have another barrier", "the chemical potentials given are in the middle of the range that the two crystals allow; the search could add or remove atoms at those, as if from a reservoir, and the interface energy includes what that gained; had the two crystals been their only source, with pure elements left over, the same cells would give about 2.7 J/m², or less if those elements reacted in turn", "at electron barriers under 0.19 eV the Fermi level is inside r²SCAN's own conduction band, whose electrons may hold the barrier up"]}, "run_times": ["structure search with the learned potential PET-MAD, 3 runs (196 to 250 atoms): 1,057 to 1,370 s each on 16 vCPUs (AMD EPYC).", "r²SCAN relaxation in our DFT code (231 atoms): 726 s on 60 vCPUs (AMD EPYC).", "r²SCAN single point in our DFT code (231 atoms): 2,099 s on 60 vCPUs (AMD EPYC)."]}